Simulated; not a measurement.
{"formula": "Mn2Cu4InSn", "space_group": "R-3m", "property": "optical response and colour of a metal", "method": {"name": "r²SCAN", "program": "dft", "known_error": "In our tests on 21 metals, its reflectance near 633 nm missed the measured one by 4 percentage points in the median, but by 19 to 28 in copper, TiN and AuAl₂, and in an earlier test by 38 in VN."}, "notes": ["The spectrum is that of independent particles, without local fields or spin–orbit coupling. The free electrons' damping isn't calculated, but taken as 0.1 eV. The transitions between bands are smeared by 0.1 eV, and their lifetimes, which would smooth peaks and dips, are left out.", "A reflectance is a flat surface's at normal incidence, and the colour is that of its mirror reflection in daylight. They and ε are means over polarisations. The film is free-standing and has that mean ε, and the sunlight is AM1.5G. The sphere is far smaller than the wavelength, and a value for a range is a mean over photon energy. The dip is the lowest clear local minimum from 390 to 750 nm, and its place is only rough.", "r²SCAN puts the filled d bands of Cu too high, so any transitions from them begin too low, in a true metal by some tenths of an eV. These are the figures of the magnetic order that is given, and can change much with that order. The plasma energy and colour can be far off if the moments are false.", "The lowest plasmon is taken as the first energy at which ε₁ rises through zero with an ε₂ under 2, or under 5 if that zero is sharp. The strongest peak of energy loss can lie far higher. Over 8 eV ε₁ often grazes zero, so the plasmon can be many eV wide, and another zero could have counted. Its energy hasn't been tested against measurement.", "The remaining notes are on the crystal's structure and ground state.", "r²SCAN can give a metal moments that are too large, or that the real one lacks, and can choose the wrong order."], "structure": {"cell": {"a": 4.37, "c": 21.43}, "sites": [["Mn", "6c", 0, 0, 0.2509], ["Cu", "6c", 0, 0, 0.1248], ["Cu", "6c", 0, 0, 0.3749], ["In", "3a", 0, 0, 0], ["Sn", "3b", 0, 0, 0.5]], "relaxed_in": "r²SCAN", "starting_structure": "a calculated one from the Alexandria database"}, "values": {"unscreened_plasma_energy_of_free_electrons_eV": 6.53, "least_unscreened_plasma_energy_over_polarisations_eV": 6.4, "polarisation_of_plasmon_and_onset": "none, as they are those of the mean ε", "lowest_plasmon_eV": 13.45, "interband_onset_eV": null, "reflectance_percent": {"450 nm": 46, "550 nm": 47, "633 nm": 50, "650 nm": 51}, "permittivity_at_633_nm": {"ε1": -1.2, "ε2": 15}, "dip_in_reflectance": {"wavelength_nm": 490, "reflectance_percent": 46}, "interband_ε2": {"0.5 eV": 22, "0.75 eV": 15, "1 eV": 9.3, "1.25 eV": 7.4, "1.5 eV": 15, "2 eV": 14, "3 eV": 14, "5 eV": 8.5}, "plasmonic_quality_−ε1/ε2_at_633_nm": 0.08, "colour_CIELAB": {"L*": 75, "a*": 2, "b*": 1, "C*": 2}, "sunlight_absorbed_by_an_opaque_piece_percent": 40, "daylight_through_a_10_nm_film_percent": 31, "width_of_hyperbolic_range_eV": 0.0, "absorption_of_a_small_sphere_in_water_um2_per_um3": {"400 to 700 nm": 17, "700 to 1350 nm": 7.6}, "mean_interband_ε2_from_800_to_2500_nm": 12}, "ground_state": {"method": "r²SCAN", "program": "dft", "energy_above_hull_meV_per_atom": 43, "magnetic_order": "ferromagnetic"}, "notes_on_the_results": {"notes": ["The free electrons' plasma energy is 6.53 eV (6.6 across c and 6.4 along c). The mean ε₁ first rises through zero at 1.48 eV, but with an ε₂ of 15 that is too damped to count as a plasmon. The lowest zero that is sharp, or has little loss, is the plasmon at 13.45 eV.", "Up to 8 eV, the mean ε₂ of the transitions between bands has a local peak of 18 at 1.6 eV. It is already over 1 at 0.3 eV, the lowest energy that is looked at, so no onset is given. A clear window, in which it stays under 1 just above the plasmon, is looked for only where the plasmon lies under 5 eV.", "Between 0.5 and 5 eV, a small sphere of it in water absorbs with its most prominent peak at 1.36 eV, where its cross-section for each volume is 14 μm² per μm³ and ε is −4.6 + 10i for the polarisation that absorbs most. By 5 eV that cross-section has risen further, to 63. The sphere's plasmon needs ε₁ near −3.5 and a small ε₂.", "From 1.44 eV to 1.55 eV, ε₁ is negative for one polarisation and positive for another, and that is the widest of several such stretches. But to count as hyperbolic it has to be larger in size than ε₂ in both, and no such range is 0.05 eV wide. Within that stretch it comes nearest at 1.46 eV, where ε is −1.0 + 14i across c and 1.1 + 15i along c."]}, "run_times": {"this_property": ["r²SCAN single point with independent-particle optics (8 atoms, 864 k-points, 119 bands, k·p interpolation between the k-points, spin-polarised): 67 s on 16 vCPUs (AMD EPYC)."]}}